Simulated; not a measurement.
{"material": "amorphous SiO₂/largely crystalline HfO₂ with an oxide layer of 50% Al and 50% Mg, at 3.6×10¹⁴ cations/cm²", "family": "thinner and thicker dipole layers between amorphous silica and largely crystalline hafnia", "design": {"dopant": "Mg", "codopant": "Al", "share": 50, "cations": 4}, "added_cations_1e14_per_cm2": {"Al": 1.81, "Mg": 1.81}, "method": "Learned potentials made this structure. NEP89 quenched the two films, and PET-MAD relaxed them, and then, with every mass set to 25 u, melted the middle of the stack at 5000 K, held it at 3200 K for 4.5 ps, cooled it to 1400 K in 9 ps and then to 100 K, and relaxed it. r²SCAN at 500 eV (PAW, Γ point, dipole correction) then relaxed it for up to 12 steps, towards 0.12 eV/Å. Atoms tagged 0 stayed where the potentials put them, and those tagged 2 moved as one body. The undoped stacks' and crystalline oxides' values were calculated beforehand in the DFT code, with the same PAW files. A threshold shift is the vacuum step of a blank, which is the same stack with a layer of HfO₂, less this stack's. The blank's layer has as many cations as this one. What HSE06 adds to the blank is taken from a blank with eight. No cell was tested for whether bonds still join the silica to the hafnia.", "check_against_measurements": "At this dose the method failed its check. With La, Al and Y, mean shifts from the blank were 0.165 V off, where predicting no shift gives 0.166, though the three came out in the measured order. From the stack with no layer, which wasn't the check's zero, they were 0.05 V off. The measured values were interpolated or scaled from other doses, and the other elements and quantities are unchecked at this one. Measured with Al alone, in other stacks: +40 mV for each 10¹⁴/cm² (Suarez-Segovia et al., IEEE Electron Device Letters), and +0.12 V for 0.56 nm of its oxide (Zheng et al., IEEE Transactions on Electron Devices, 2022). Measured with Mg alone, in other stacks: −0.2 V (Ritzenthaler et al., ICICDT 2015) and −0.5 V (Sato et al., VLSI Symposium 2008), both at unknown doses.", "limits": "There is no silicon channel, gate metal or fixed charge, and the layer was put at the interface by hand. The potentials have no explicit long-range electrostatics. PET-MAD's energies favour large dipoles more than r²SCAN's do, so it probably exaggerates differences between layers. The slab's free faces can set its gap. The melt's height is fixed by an assumed volume for each oxide, which the added thickness mostly repeats.", "note": "This is one small glass. Its step scatters from glass to glass by 0.6 to 1.2 V, depending on the layer, so only the mean of many is a prediction. A state's shares are as the DFT code divides it among the atoms, and another division would give other shares.", "zero_of_the_shifts": "The blank only adds HfO₂ to HfO₂, which should shift nothing, yet its vacuum step lies 0.21 ± 0.05 V from that of the stack with no layer, for an unknown cause. So the zero of these shifts is unsure by about that much, and those from the blank were mostly more negative than the measured ones. This layer's mean shift is negative from the blank and positive from the stack with no layer, so the calculation doesn't show which way it moves a threshold.", "threshold_shift_of_all_cells_V": {"mean": -0.054, "standard_error": 0.075, "cells": 126, "mean_from_the_stack_with_no_layer": 0.156}, "r2SCAN": {"vacuum_step_hafnia_less_silica_eV": -1.448, "slab_gap_eV": 4.25, "highest_filled_state_shares": {"O": 0.93, "Si": 0.03, "Hf": 0.04, "Al": 0.0, "Mg": 0.0}, "lowest_empty_state_shares": {"O": 0.39, "Si": 0.0, "Hf": 0.61, "Al": 0.0, "Mg": 0.0}, "threshold_shift_V": -0.094, "largest_force_left_eV_per_angstrom": 1.346, "dopants": {"Al": {"effective_coordination_number": 4.83, "oxygen_bond_angstrom": 1.859, "share_of_its_oxygens_on_Si": 0.1, "share_of_its_oxygens_on_Hf": 1.0}, "Mg": {"effective_coordination_number": 5.02, "oxygen_bond_angstrom": 2.087, "share_of_its_oxygens_on_Si": 0.45, "share_of_its_oxygens_on_Hf": 0.82}}, "Si_O_Si_bridges": 41, "oxygens_on_one_Si": 14, "O_O_bonds": 0}, "structure_from_the_learned_potentials": {"cell_angstrom": [10.5, 10.5, 27.0], "elements": "O Si Si Si O O O Si O O O O O O O Si O O Si Si O O Si O O Si O O Si O Si O Si O Si O O O Si O O O O O Si Si O O O Si O O O O Si O O Si O O O O O Si O Si O Si Si Si O O O O O Hf O Hf O O Hf Hf Hf Hf Hf O O O Hf O O O O Hf O Hf O O O O O O O O O O O O O Hf O Hf Hf O Hf Hf O O O O Hf Hf O O O Hf O O Hf O Hf Hf Hf O O O Hf O O O O Hf O O O O O O Al Mg O Al Mg", "tags": "111010100110101011000100100011101000011111101111011010101000010100111010111121111111212121222221221212221222122122211111211122211122221122122121111111111", "positions_angstrom": [[0.504, 9.394, 11.563], [7.125, 9.779, 10.098], [3.229, 7.256, 10.353], [6.634, 8.382, 7.259], [4.105, 10.253, 13.0], [3.826, 2.789, 8.574], [8.403, 8.997, 10.691], [9.465, 2.589, 8.027], [0.504, 2.255, 7.563], [9.187, 8.351, 13.186], [1.975, 7.49, 9.323], [0.215, 10.23, 7.52], [3.261, 7.059, 16.428], [9.564, 5.928, 5.84], [5.894, 9.73, 11.118], [0.152, 10.073, 5.885], [0.721, 4.699, 12.394], [5.052, 3.734, 10.615], [8.408, 1.641, 5.59], [4.251, 2.934, 7.034], [5.741, 6.997, 7.261], [3.386, 2.625, 13.502], [5.97, 5.375, 7.182], [7.142, 5.053, 6.118], [6.626, 5.682, 11.194], [5.689, 0.572, 5.852], [8.088, 7.968, 6.716], [10.138, 7.206, 8.15], [2.068, 1.721, 13.687], [2.51, 6.22, 11.482], [5.642, 5.164, 10.042], [8.391, 1.663, 7.225], [3.874, 2.683, 10.192], [6.766, 9.087, 8.701], [2.854, 0.858, 5.898], [1.548, 0.157, 5.226], [4.211, 0.313, 5.182], [1.171, 0.748, 9.746], [0.499, 6.787, 9.458], [2.972, 4.584, 15.924], [4.466, 6.333, 9.807], [5.079, 1.082, 15.166], [2.52, 3.436, 10.752], [4.683, 4.481, 6.735], [0.627, 0.484, 11.253], [4.172, 5.711, 16.2], [4.075, 9.243, 15.58], [9.45, 2.52, 9.597], [3.076, 2.492, 5.973], [4.843, 10.128, 14.477], [0.825, 5.205, 9.734], [6.43, 4.784, 8.618], [10.256, 7.169, 10.942], [9.149, 4.119, 7.63], [9.596, 8.552, 11.645], [2.651, 0.53, 7.508], [3.566, 8.76, 10.893], [9.586, 7.378, 6.616], [9.504, 0.503, 5.192], [8.792, 3.213, 5.191], [6.974, 1.133, 5.001], [4.058, 1.112, 10.683], [6.045, 9.573, 6.346], [4.364, 10.138, 11.413], [5.433, 1.809, 6.889], [8.686, 4.574, 6.136], [1.646, 1.194, 12.228], [8.55, 1.811, 10.711], [1.645, 4.737, 11.086], [1.196, 0.878, 8.142], [7.512, 0.837, 9.95], [10.424, 8.464, 5.719], [1.354, 2.581, 18.244], [3.344, 2.195, 16.543], [8.636, 0.686, 14.662], [8.085, 9.307, 14.774], [10.177, 1.305, 20.183], [3.069, 3.754, 17.892], [4.992, 7.862, 18.312], [6.07, 3.277, 13.546], [10.493, 4.48, 14.507], [9.842, 4.169, 17.911], [10.497, 9.345, 17.912], [6.642, 8.927, 17.851], [6.677, 5.084, 21.572], [9.903, 5.593, 16.267], [4.928, 9.036, 21.936], [4.826, 2.623, 18.437], [4.928, 7.668, 20.466], [8.153, 5.34, 17.893], [3.172, 3.834, 19.986], [6.676, 6.552, 20.177], [10.18, 3.833, 19.989], [10.176, 5.082, 21.575], [3.174, 1.304, 20.181], [7.255, 4.405, 12.61], [4.924, 3.787, 21.937], [1.429, 9.033, 21.938], [5.006, 10.364, 17.801], [10.176, 6.552, 20.182], [7.478, 10.352, 16.756], [1.428, 3.786, 21.949], [1.426, 0.975, 21.998], [8.426, 0.979, 21.997], [1.506, 7.915, 18.232], [8.423, 6.231, 21.996], [6.684, 3.831, 19.989], [4.928, 0.977, 21.99], [1.301, 5.125, 17.906], [4.927, 2.418, 20.465], [6.684, 9.081, 19.983], [1.237, 1.492, 16.418], [1.426, 7.667, 20.463], [1.425, 6.229, 21.996], [8.427, 7.67, 20.464], [1.229, 6.61, 16.563], [9.912, 3.064, 16.172], [10.134, 8.068, 16.405], [9.997, 0.571, 17.05], [1.098, 6.218, 14.539], [10.176, 10.33, 21.569], [3.472, 8.987, 17.483], [4.731, 5.13, 17.626], [7.392, 7.798, 16.152], [3.178, 6.553, 20.181], [6.679, 10.333, 21.568], [10.179, 9.082, 19.982], [8.488, 2.63, 18.312], [4.676, 3.22, 14.841], [8.526, 8.07, 18.379], [1.426, 2.42, 20.472], [8.428, 2.422, 20.47], [3.176, 10.329, 21.568], [8.432, 3.787, 21.947], [6.3, 9.475, 14.111], [8.756, 4.848, 13.762], [3.175, 5.082, 21.573], [6.68, 1.304, 20.178], [6.393, 2.669, 16.464], [4.928, 6.23, 21.999], [8.43, 9.036, 21.939], [8.269, 1.676, 16.375], [3.176, 9.081, 19.981], [2.006, 0.548, 14.794], [1.83, 10.282, 17.451], [0.999, 2.72, 14.423], [7.892, 2.95, 11.559], [5.173, 5.321, 15.015], [5.015, 1.467, 17.039], [6.493, 4.099, 18.019], [9.618, 0.966, 11.569], [8.649, 6.824, 16.958], [0.95, 6.718, 12.718]]}, "structure_after_r2SCAN": {"cell_angstrom": [10.5, 10.5, 27.0], "elements": "O Si Si Si O O O Si O O O O O O O Si O O Si Si O O Si O O Si O O Si O Si O Si O Si O O O Si O O O O O Si Si O O O Si O O O O Si O O Si O O O O O Si O Si O Si Si Si O O O O O Hf O Hf O O Hf Hf Hf Hf Hf O O O Hf O O O O Hf O Hf O O O O O O O O O O O O O Hf O Hf Hf O Hf Hf O O O O Hf Hf O O O Hf O O Hf O Hf Hf Hf O O O Hf O O O O Hf O O O O O O Al Mg O Al Mg", "tags": "111010100110101011000100100011101000011111101111011010101000010100111010111121111111212121222221221212221222122122211111211122211122221122122121111111111", "positions_angstrom": [[0.302, 9.317, 11.162], [7.152, 9.699, 10.136], [3.236, 7.111, 10.289], [6.634, 8.382, 7.259], [4.262, 9.819, 12.953], [3.826, 2.789, 8.574], [8.222, 8.709, 10.857], [9.465, 2.589, 8.027], [0.504, 2.255, 7.563], [9.623, 7.803, 13.05], [2.057, 7.323, 9.17], [0.215, 10.23, 7.52], [3.92, 6.301, 16.163], [9.564, 5.928, 5.84], [5.854, 9.611, 11.037], [0.152, 10.073, 5.885], [0.538, 4.593, 12.127], [5.086, 3.596, 10.614], [8.408, 1.641, 5.59], [4.251, 2.934, 7.034], [5.741, 6.997, 7.261], [3.797, 1.941, 13.325], [5.97, 5.375, 7.182], [7.142, 5.053, 6.118], [6.574, 5.528, 11.354], [5.689, 0.572, 5.852], [8.088, 7.968, 6.716], [10.138, 7.206, 8.15], [2.31, 1.321, 13.474], [2.446, 6.085, 11.383], [5.693, 5.051, 10.106], [8.391, 1.663, 7.225], [3.894, 2.575, 10.184], [6.766, 9.087, 8.701], [2.854, 0.858, 5.898], [1.548, 0.157, 5.226], [4.211, 0.313, 5.182], [1.198, 0.8, 9.722], [0.589, 6.624, 9.305], [3.757, 3.81, 15.606], [4.496, 6.196, 9.828], [5.514, 0.388, 15.033], [2.526, 3.285, 10.79], [4.683, 4.481, 6.735], [0.647, 0.396, 11.178], [4.878, 5.003, 15.859], [4.21, 8.699, 15.412], [9.479, 2.426, 9.576], [3.076, 2.492, 5.973], [5.096, 9.488, 14.314], [0.936, 5.038, 9.504], [6.43, 4.784, 8.618], [10.312, 6.952, 10.744], [9.149, 4.119, 7.63], [9.625, 8.264, 11.453], [2.651, 0.53, 7.508], [3.513, 8.638, 10.782], [9.586, 7.378, 6.616], [9.504, 0.503, 5.192], [8.792, 3.213, 5.191], [6.974, 1.133, 5.001], [4.09, 0.99, 10.632], [6.045, 9.573, 6.346], [4.332, 9.978, 11.327], [5.433, 1.809, 6.889], [8.686, 4.574, 6.136], [1.959, 0.53, 12.105], [8.654, 1.892, 10.845], [1.626, 4.615, 10.943], [1.196, 0.878, 8.142], [7.696, 0.718, 10.22], [10.424, 8.464, 5.719], [1.933, 2.0, 18.166], [3.853, 1.479, 16.486], [9.022, -0.012, 14.445], [8.346, 8.67, 14.614], [10.794, 0.638, 20.021], [3.731, 3.125, 17.699], [5.576, 7.164, 18.137], [6.535, 2.514, 13.347], [10.71, 4.046, 14.183], [10.503, 3.433, 17.727], [11.03, 8.569, 17.765], [7.217, 8.223, 17.711], [7.294, 4.417, 21.409], [10.515, 4.881, 16.159], [5.545, 8.369, 21.774], [5.454, 1.958, 18.269], [5.545, 7.001, 20.303], [8.794, 4.645, 17.748], [3.789, 3.166, 19.823], [7.293, 5.885, 20.015], [10.797, 3.166, 19.826], [10.793, 4.415, 21.412], [3.791, 0.637, 20.018], [7.164, 4.29, 12.891], [5.541, 3.12, 21.774], [2.046, 8.366, 21.775], [5.557, 9.64, 17.607], [10.792, 5.885, 20.019], [7.963, 9.642, 16.552], [2.046, 3.119, 21.786], [2.043, 0.308, 21.836], [9.043, 0.312, 21.835], [2.129, 7.198, 18.025], [9.04, 5.564, 21.833], [7.3, 3.164, 19.826], [5.544, 0.31, 21.828], [2.017, 4.425, 17.59], [5.544, 1.751, 20.302], [7.301, 8.414, 19.82], [1.772, 0.74, 16.519], [2.043, 7.0, 20.301], [2.042, 5.562, 21.833], [9.044, 7.002, 20.301], [1.842, 5.938, 16.28], [10.569, 2.272, 16.001], [10.712, 7.33, 16.238], [10.48, -0.202, 16.975], [1.473, 5.702, 14.299], [10.794, 9.662, 21.406], [4.007, 8.264, 17.376], [5.49, 4.416, 17.264], [7.927, 7.079, 16.005], [3.795, 5.886, 20.019], [7.296, 9.666, 21.405], [10.796, 8.415, 19.819], [9.08, 1.971, 18.146], [5.136, 2.382, 14.611], [9.132, 7.384, 18.203], [2.043, 1.753, 20.31], [9.046, 1.755, 20.308], [3.793, 9.662, 21.405], [9.049, 3.12, 21.785], [6.52, 8.73, 13.991], [8.813, 4.542, 13.917], [3.792, 4.414, 21.41], [7.297, 0.636, 20.016], [7.002, 1.883, 16.3], [5.545, 5.562, 21.836], [9.047, 8.369, 21.776], [8.86, 0.962, 16.188], [3.793, 8.414, 19.818], [2.138, 0.247, 14.674], [2.355, 9.602, 17.442], [1.308, 2.564, 13.702], [8.035, 3.179, 11.49], [5.857, 4.756, 14.575], [5.585, 0.772, 16.899], [7.181, 3.352, 17.835], [9.85, 1.202, 11.733], [9.242, 6.117, 16.777], [0.775, 6.535, 12.682]]}, "run_times": ["melt and quench of 2 cells with the learned potential PET-MAD, 64 runs (153 atoms): 1,910 to 5,342 s each on 4 vCPUs (AMD EPYC, Intel Xeon).", "r²SCAN relaxation, 128 runs (153 atoms): 105 to 599 s each on 16 vCPUs (AMD EPYC, Intel Xeon).", "HSE06 single point, 3 runs (153 atoms): 315 to 392 s each on 16 vCPUs (AMD EPYC)."]}